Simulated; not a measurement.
{"formula": "CaZn2F6", "space_group": "P-31m", "property": "phonon spectrum", "method": {"name": "harmonic phonons by finite displacements in r²SCAN", "program": "The DFT code for the forces and phonopy 4.13 for the interpolation, with our own scripts for the force constants and sums", "known_error": "In our tests of r²SCAN on insulators without moments, the highest optical frequency at Γ, without any longitudinal shift, was typically 1.3% from the measured one (91 crystals) and the entropy at 298 K 1.2% (62), with nine in ten within about 6 and 4%, but one soft polar mode was 30% too low."}, "notes": ["The force constants are from frozen waves at 8 distinct wavevectors, on a superlattice that is at least 14 Å across.", "The LO–TO splitting is from Born charges and ε∞ found by perturbation theory with r²SCAN.", "The optical frequencies at Γ are without the shift of the longitudinal modes.", "The sums over the modes are given whether or not the crystal survives to each temperature, and leave out anharmonicity and thermal expansion.", "An instability between the calculated wavevectors could be missed, as could a weak one to a uniform strain.", "The Debye temperature is that of a Debye spectrum with the same mean frequency, and can lie far from the usual one, which rests on the sound waves.", "The dispersion's lines are in the reciprocal axes of the conventional cell, and run from Γ up to the wave that doubles the primitive cell. A point with * is interpolated, which is least sure for the lowest branches, and can make a real mode imaginary. At ζ = 0 the longitudinal modes have their shift for that direction.", "The remaining notes are on the crystal's structure and ground state.", "The gap of a halide in r²SCAN is typically 25 to 35% too narrow, by our tests."], "structure": {"cell": {"a": 5.25, "c": 4.883}, "sites": [["Ca", "1a", 0, 0, 0], ["Zn", "2d", "1/3", "2/3", 0.5], ["F", "6k", 0.3516, 0, 0.2746]], "relaxed_in": "r²SCAN", "starting_structure": "a calculated one from the Alexandria database"}, "values": {"has_imaginary_modes": false, "highest_frequency_cm-1": 491, "optical_frequencies_at_gamma_cm-1": [104, 124, 146, 146, 176, 176, 216, 216, 230, 230, 234, 259, 259, 279, 313, 313, 332, 332, 340, 348, 409, 409, 411, 458], "highest_longitudinal_frequency_at_gamma_cm-1": 491, "frequencies_at_zone_boundary_cm-1": {"L": [49, 72, 98, 120, 125, 135, 138, 140, 170, 198, 202, 227, 232, 251, 262, 286, 288, 323, 335, 343, 358, 359, 360, 378, 441, 445, 446], "M": [68, 80, 103, 113, 122, 142, 150, 165, 178, 184, 193, 225, 234, 240, 254, 275, 284, 304, 335, 339, 343, 358, 377, 409, 437, 451, 472], "A": [89, 89, 105, 114, 114, 115, 165, 165, 195, 195, 209, 227, 236, 236, 240, 266, 266, 304, 304, 336, 336, 346, 405, 414, 414, 463, 486]}, "dispersion_cm-1": {"(ζ, 0, 0)": {"ζ = 0": [0, 0, 0, 104, 124, 146, 146, 176, 204, 216, 221, 230, 230, 234, 259, 259, 279, 313, 314, 332, 340, 348, 409, 409, 411, 458, 487], "ζ = 1/4*": [44, 59, 99, 100, 127, 148, 149, 156, 170, 187, 211, 227, 250, 254, 262, 270, 271, 298, 323, 333, 347, 352, 393, 409, 426, 454, 481], "ζ = 1/2": [68, 80, 103, 113, 122, 142, 150, 165, 178, 184, 193, 225, 234, 240, 254, 275, 284, 304, 335, 339, 343, 358, 377, 409, 437, 451, 472]}, "(ζ, ζ, 0)": {"ζ = 0": [0, 0, 0, 104, 124, 146, 146, 176, 204, 216, 221, 230, 230, 234, 259, 259, 279, 313, 314, 332, 340, 348, 409, 409, 411, 458, 487], "ζ = 1/3*": [81, 81, 85, 104, 104, 132, 169, 169, 190, 190, 200, 229, 230, 240, 254, 254, 294, 294, 326, 347, 347, 368, 385, 385, 451, 458, 458], "ζ = 1/2": [68, 80, 103, 113, 122, 142, 150, 165, 178, 184, 193, 225, 234, 240, 254, 275, 284, 304, 335, 339, 343, 358, 377, 409, 437, 451, 472]}, "(0, 0, ζ)": {"ζ = 0": [0, 0, 0, 104, 146, 146, 164, 176, 176, 216, 216, 230, 230, 234, 259, 259, 279, 313, 313, 332, 332, 340, 409, 409, 411, 458, 491], "ζ = 1/4*": [55, 55, 74, 109, 131, 131, 183, 183, 184, 192, 192, 224, 240, 240, 257, 257, 269, 309, 309, 335, 335, 343, 408, 412, 412, 461, 488], "ζ = 1/2": [89, 89, 105, 114, 114, 115, 165, 165, 195, 195, 209, 227, 236, 236, 240, 266, 266, 304, 304, 336, 336, 346, 405, 414, 414, 463, 486]}}, "density_of_states": {"bin_width_cm-1": 25, "percent_of_modes": [0, 1, 4, 6, 7, 7, 7, 6, 5, 7, 8, 6, 4, 10, 4, 5, 3, 5, 4, 1]}, "mean_frequency_cm-1": 252, "mean_frequency_by_element_cm-1": {"Ca": 224, "Zn": 192, "F": 277}, "debye_temperature_of_the_mean_frequency_K": 483, "widest_gap_cm-1": 0, "zero_point_energy_meV_per_atom": 46.9, "vibrational_free_energy_meV_per_atom": {"50 K": 47, "100 K": 44, "200 K": 32, "298 K": 10, "600 K": -96, "1000 K": -295}, "vibrational_entropy_J_per_K_mol_atoms": {"50 K": 1.8, "100 K": 6.7, "200 K": 17.1, "298 K": 25.2, "600 K": 41.3, "1000 K": 53.8}, "isochoric_heat_capacity_J_per_K_mol_atoms": {"50 K": 4.0, "100 K": 10.8, "200 K": 18.7, "298 K": 21.7, "600 K": 24.1, "1000 K": 24.6}, "isochoric_specific_heat_at_298_K_J_per_g_K": 0.685, "mean_on_site_force_constant_N_per_m": {"Ca": 138, "Zn": 187, "F": 101}, "rms_displacement_along_one_axis_at_298_K_Å": {"Ca": 0.092, "Zn": 0.094, "F": 0.115}, "rms_displacement_along_one_axis_at_0_K_Å": {"Ca": 0.048, "Zn": 0.044, "F": 0.065}, "rms_displacement_by_axis_at_298_K_Å": {"Ca": {"c": 0.083, "perpendicular to c": 0.096}, "Zn": {"c": 0.107, "perpendicular to c": 0.087}, "F": {"c": 0.121, "perpendicular to c": 0.112}}}, "ground_state": {"method": "r²SCAN", "program": "dft", "energy_above_hull_meV_per_atom": 17, "magnetic_order": "none"}, "notes_on_the_results": {"notes": ["The zone's boundary is listed only where a wave doubles the cell. The softest mode there has 50% of its kinetic energy on Zn, 26% on Ca and 23% on F. Ca moves furthest.", "The spectrum has no gap wider than 6 cm⁻¹."]}, "run_times": {"this_property": ["r²SCAN single point, 29 runs: from 8 s (9 atoms, 96 k-points) to 25 s (18 atoms, 48 k-points) on 4 vCPUs (AMD EPYC), summing to 8.8 min.", "r²SCAN single point, 27 runs: from 9 s (27 atoms, 32 k-points) to 24 s (54 atoms, 16 k-points) on 16 vCPUs (AMD EPYC), summing to 7.1 min.", "r²SCAN DFPT permittivity and Born charges with their ground state (9 atoms, 96 k-points, further k-points of its own for the field's response): 16 s on 4 vCPUs (AMD EPYC).", "phonopy, phonon spectrum and thermal properties from given force constants (9 atoms): 3 s on 4 vCPUs (Intel Xeon).", "phonopy, phonon density of states from given force constants (9 atoms): 2 s on 4 vCPUs (Intel Xeon).", "phonopy, phonon dispersion from given force constants (9 atoms): 1 s on 4 vCPUs (Intel Xeon).", "Together these used 2.5 vCPU-hours."]}}